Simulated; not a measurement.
{"formula": "Pd3Tl2S2", "space_group": "R-3m", "property": "Raman spectrum", "method": {"name": "harmonic modes at Γ, from force constants by perturbation theory in r²SCAN", "program": "The DFT code, with our own scripts for the modes and their symmetries", "known_error": "In our tests on 8 metals, half of 23 measured Raman lines were met within 2.1%, but three were 13 to 15% off."}, "notes": ["Only a few kinds of bond are examined in naming a mode's motion, so it may also stretch others.", "The lines' areas aren't calculated.", "The k-points can move a metal's low modes far: in our tests a denser mesh raised one by half in one metal, and made a large imaginary one real in another.", "The vibrations are calculated without spin–orbit coupling, which can shift them with such heavy atoms."], "caution": "Some of these results are doubtful; see the notes after them.", "structure": {"cell": {"a": 5.887, "c": 14.14}, "sites": [["Pd", "9d", 0.5, 0, 0.5], ["Tl", "3a", 0, 0, 0], ["Tl", "3b", 0, 0, 0.5], ["S", "6c", 0, 0, 0.2802]], "relaxed_in": "r²SCAN", "starting_structure": "a calculated one from the Materials Project"}, "values": {"lines_allowed_by_symmetry": 2, "strongest_line_cm-1": null, "strongest_line_percent_of_area": null, "strongest_line_efficiency_1e-9_per_cm_per_sr": null, "total_efficiency_1e-9_per_cm_per_sr": null, "lines": [{"frequency_cm-1": 252, "symmetry": "Eg", "kinetic_energy_and_motion": "S 100%; stretches Pd–S"}, {"frequency_cm-1": 343, "symmetry": "A1g", "kinetic_energy_and_motion": "S 100%; stretches Pd–S"}], "optical_modes_by_where_symmetry_allows_them": {"Raman": "A1g + Eg", "infrared": "4A2u + 5Eu", "neither Raman nor infrared": "A1u"}}, "ground_state": {"method": "r²SCAN", "program": "dft", "energy_above_hull_meV_per_atom": 0, "magnetic_order": "none"}, "notes_on_the_results": {"notes": ["In r²SCAN the crystal has no gap, so any laser would be in resonance.", "A separate calculation of its harmonic spectrum, by frozen waves, found no imaginary mode at its own wavevectors."]}, "run_times": {"this_property": ["r²SCAN DFPT Γ-point phonons with their ground state (7 atoms, 676 k-points): 22 min on 16 vCPUs (Intel Xeon)."]}}